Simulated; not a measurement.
{"formula": "Pd2ScF8", "space_group": "C2/m", "property": "Bader charges", "method": {"name": "r²SCAN, with Bader's analysis of the density", "program": "our DFT code", "known_error": "In our tests on over 100 crystals, our DFT code's and VASP's mean charges of an element differed by 0.01 e in the median, and by about 0.3 e at most, in perchlorates, where our DFT code's match a calculation with all the electrons."}, "notes": ["Sites are numbered by element in the order of the structure's list, and are given only where an element's atoms differ by 0.05 e or more.", "A Bader charge is not an oxidation state: in a salt it's usually smaller, and in an alloy it also counts how the atoms share the space.", "Our own script averages the atoms' charges, and gives any maximum of the density on a bond between two like atoms of a non-metal or metalloid to those atoms.", "Electrons between the atoms, as in an electride, count as an atom's unless the density has a maximum there.", "The remaining notes are on the crystal's structure and ground state.", "Without a U, r²SCAN can turn an insulating oxide or halide with moments into a metal.", "r²SCAN can give a metal moments that are too large, or that the real one lacks, and can choose the wrong order."], "values": {"mean_charges_e": {"Pd": 1.44, "Sc": 2.27, "F": -0.64}, "charges_of_unlike_sites_e": {"F1": -0.67, "F2": -0.58, "F3": -0.66}, "mean_basin_volumes_Å3": {"Pd": 13.8, "Sc": 8.2, "F": 14.0}}, "structure": {"cell": {"a": 9.032, "b": 6.772, "c": 4.881, "beta": 98.42}, "sites": [["Pd", "4i", 0.3772, 0, 0.7456], ["Sc", "2a", 0, 0, 0], ["F", "4i", 0.1588, 0, 0.7525], ["F", "4i", 0.4082, 0, 0.2576], ["F", "8j", 0.118, 0.2083, 0.2397]], "relaxed_in": "r²SCAN", "starting_structure": "a calculated one from the Alexandria database"}, "ground_state": {"method": "r²SCAN", "program": "our DFT code", "energy_above_hull_meV_per_atom": 80, "magnetic_order": "antiferromagnetic"}, "notes_on_the_results": {"notes": ["The remaining notes are on the crystal's structure and ground state.", "The ground state's Fermi level lies about 0.5 eV below a gap of about 0.3 eV, with 2 holes between them for every 22 atoms."]}, "run_times": {"this_property": ["Our DFT code, r²SCAN single point with Bader charges (22 atoms, 320 k-points, spin-polarised): 1.9 min on 16 vCPUs (AMD EPYC)."]}}